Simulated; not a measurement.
{"formula": "Si", "crystal": "Si", "space_group": "Fd-3m", "property": "how much a point defect lowers the lattice thermal conductivity", "of": {"defect": "Co on Si's site", "site": "8a (0.125, 0.125, 0.125)", "charge": 0, "unpaired_electrons": 1, "guest's_distance_from_that_site_in_r²SCAN_Å": 0.07, "masses_amu": {"Co": 58.9, "Si": 28.1}, "1e20_per_cm3_as_percent_of_the_atoms": 0.2}, "series": ["Defects on Si's site in Si, at a charge of 0, as scatterers of heat", "Co on Si's site in Si, at each charge, as a scatterer of heat", "Co on Si's site in different crystals, at a charge of 0, as a scatterer of heat"], "method": {"programs": "VASP 6.6.1 for the forces, phono3py 4.13 for three-phonon scattering and the Boltzmann equation, FourPhonon 1.3 for four-phonon scattering, and our own scripts for the sum over the three lowest branches, isotope scattering (by Tamura's formula), relaxations, force constants and T-matrix", "steps": ["The defect's spin and starting structure were taken from a separate search of ours in VASP, among several structures. By that search's energies in r²SCAN, set against HSE06's band edges, this is its stable charge for Fermi levels from 0.33 to 0.76 eV above the valence-band top, in a gap of 1.14 eV.", "It was relaxed in r²SCAN in supercells of 64 and 216 sites, and from r²SCAN's structure in HSE06 and in PBEsol in 64, each at that method's own lattice constants, with its spin held. Since one k-point can distort a defect in the small supercell, r²SCAN relaxed it there with 4 symmetric ones, and the force that one alone then leaves was taken out of the other two methods' relaxations. Its distances and stretching constants are given for the large supercell in r²SCAN, and for the small one in the other two. ", "In each of those, force constants were calculated for the guest and its first neighbours, and for any far-moved or spin-bearing atoms and their neighbours, by moves of ±0.02 Å, with symmetry used for equivalent atoms. In r²SCAN's small supercell that was done for the nearest 17 atoms, out to about the second neighbours, and every method takes the outer ones' part from there. HSE06 and PBEsol take the change from the small supercell to the large one from r²SCAN. Further out, to about 11 Å, the change in the force constants comes from the defect's strain and the pure crystal's third-order constants.", "Each phonon's rate of scattering is the T-matrix's, which holds to all orders for one defect in an endless crystal (after Mingo and others, 2010). It's averaged over the defect's orientations, multiplied by the concentration, and added to the phonon's other rates. A rate that is given for a frequency is a weighted mean over the phonons within about 12% of it, each scaled to it as the fourth power (or within about 20% and as the square, for the pure crystal's). So near a sharp resonance it can be far from the rate at that very frequency. Mass and bonds interfere, so their separate parts don't add up to the whole. A resonance here is a frequency at which one scattering channel's phase shift rises through an odd multiple of π/2, where that channel scatters as strongly as it can. It may be sharp or very broad, and is counted only if the shift goes on by at least 0.1π before it falls back. The shifts are found with the crystal's spectrum smoothed over about 0.2% of its highest frequency, so a resonance that needs a sharper feature of that spectrum, such as a flat band's edge, isn't counted. In 200 tests on coarser grids of frequencies and wavevectors, 96% gave the same result within 3%. In the others the lowest resonance moved by up to 60%, or was found on only one grid.", "The pure crystal was relaxed in each method, at 0 K and with no thermal expansion. HSE06's was relaxed in r²SCAN with the hybrid's change in the forces and stress added, as found in a supercell of 64 atoms.", "Its harmonic force constants come from moving each atom by ±0.02 Å, in r²SCAN in a supercell of 216 atoms. HSE06's and PBEsol's are those, plus the method's own difference from r²SCAN in 64 atoms. Each supercell has one k-point, away from Γ, and a cutoff of 420 eV.", "Its third- and fourth-order constants were fitted to the forces in small, randomly shaken supercells, in r²SCAN and in PBEsol. HSE06 has no fit of its own. It takes r²SCAN's, with the third order multiplied by 1.02, the ratio of the two methods' cubic forces in one shaken supercell.", "The conductivity is the lattice's alone, with three-phonon, four-phonon and natural isotope scattering, and is a mean over directions unless one is named. Relaxation times were summed over a mesh of 29,791 wavevectors, except in the three lowest branches, which our own script summed over 6,000 distinct ones that crowd towards Γ. There the three- and four-phonon rates are interpolated, with the three-phonon ones near Γ calculated on meshes two and four times as fine. For longer waves than were calculated, both are taken to fall as the square of the frequency. What the full solution of the Boltzmann equation adds to the relaxation times' result was taken from a mesh of 9,261 wavevectors, and the tunnelling between branches was added."], "known_error": "This method missed our pass mark against measurements at 300 K. For 11 impurities that give few free carriers, r²SCAN's added thermal resistivity is typically off by a factor of 1.6, either way, where the mark was 1.5. The worst three are off by 2.5 to 3, and the conductivity itself typically by 22%. Of 21 pairs of their samples that differ clearly, 15 are in the right order. A twelfth impurity gave no result. The change in the force constants is cut off beyond the nearest atoms, in every method alike. Against r²SCAN's own forces for a frozen sound wave, on ten dopants, that put the bonds' part of the scattering off by about 10% in the middle of the acoustic band, and by a typical factor of 1.5 (2.7 at worst) at the lowest frequencies tested, either way. Against published calculations of 12 defects, r²SCAN's added resistivity is within 40% for nine. For three shallow dopants it's about two to four times smaller than theirs, which we haven't explained."}, "results": {"r²SCAN": {"mean_conductivity_at_300_K_W_per_m_K": {"pure": 159, "1e17 per cm³": 155, "1e18 per cm³": 140, "1e19 per cm³": 99.7, "1e20 per cm³": 40.4, "1e21 per cm³": 9.38}, "defects_per_cm3_that_lower_it_by": {"a tenth": 7.3e+17, "half": 2.2e+19}, "with_1e20_defects_per_cm3": {"fall_at_300_K_percent": 75, "added_thermal_resistivity_at_300_K_m_K_per_kW": 18, "conductivity_at_300_K_with_part_of_the_scattering_W_per_m_K": {"the change of mass alone": 115, "the change of the bonds alone": 46.2}, "other_conductivities_W_per_m_K": {"at 200 K": {"pure": 285, "with_defects": 49.2}, "at 400 K": {"pure": 110, "with_defects": 34.8}, "at 600 K": {"pure": 67.1, "with_defects": 27.3}, "with boundaries that limit free paths to 20 nm, at 300 K": {"pure": 17.9, "with_defects": 12.2}, "with boundaries that limit free paths to 100 nm, at 300 K": {"pure": 46.2, "with_defects": 21.7}, "with boundaries that limit free paths to 1000 nm, at 300 K": {"pure": 95.0, "with_defects": 29.0}}, "below_which_half_of_the_heat_is_carried_by_relaxation_times_at_300_K": {"frequency_THz": {"pure": 3.1}, "free_path_nm": {"pure": 370}}, "mean_scattering_rates_of_phonons_at_300_K_per_ns": {"1 THz": {"by_the_defects": 9.5, "by_their_mass_alone": 0.034, "by_their_bonds_alone": 8.8, "in_the_pure_crystal": 0.95}, "1.5 THz": {"by_the_defects": 290, "by_their_mass_alone": 0.2, "by_their_bonds_alone": 200, "in_the_pure_crystal": 2.5}, "2 THz": {"by_the_defects": 430, "by_their_mass_alone": 0.78, "by_their_bonds_alone": 620, "in_the_pure_crystal": 5.5}, "3 THz": {"by_the_defects": 100, "by_their_mass_alone": 11, "by_their_bonds_alone": 79, "in_the_pure_crystal": 14}, "4 THz": {"by_the_defects": 140, "by_their_mass_alone": 51, "by_their_bonds_alone": 97, "in_the_pure_crystal": 41}, "6 THz": {"by_the_defects": 120, "by_their_mass_alone": 27, "by_their_bonds_alone": 100, "in_the_pure_crystal": 53}}}, "lowest_resonance": {"frequency_THz": 1.7}, "the_guest's_neighbours": [{"to": "3 Si", "distance_Å": 2.25, "stretching_constant_eV_per_Å2": 7.5}, {"to": "1 Si", "distance_Å": 2.25, "stretching_constant_eV_per_Å2": 8.0}], "Si's_neighbours_in_the_pure_crystal": [{"to": "4 Si", "distance_Å": 2.36, "stretching_constant_eV_per_Å2": 7.8}], "principal_stiffnesses_against_moving_that_atom_alone_eV_per_Å2": {"Co": [12.0, 12.0, 15.0], "Si in the pure crystal": [13.8, 13.8, 13.8]}}, "HSE06": {"mean_conductivity_at_300_K_W_per_m_K": {"pure": 167, "1e17 per cm³": 164, "1e18 per cm³": 149, "1e19 per cm³": 106, "1e20 per cm³": 42.8, "1e21 per cm³": 10.8}, "defects_per_cm3_that_lower_it_by": {"a tenth": 8.8e+17, "half": 2.2e+19}, "with_1e20_defects_per_cm3": {"fall_at_300_K_percent": 74, "added_thermal_resistivity_at_300_K_m_K_per_kW": 17, "conductivity_at_300_K_with_part_of_the_scattering_W_per_m_K": {"the change of mass alone": 121, "the change of the bonds alone": 47.7}, "other_conductivities_W_per_m_K": {"at 200 K": {"pure": 302, "with_defects": 54.1}, "at 400 K": {"pure": 116, "with_defects": 36.6}, "at 600 K": {"pure": 70.9, "with_defects": 28.6}, "with boundaries that limit free paths to 20 nm, at 300 K": {"pure": 18.1, "with_defects": 11.9}, "with boundaries that limit free paths to 100 nm, at 300 K": {"pure": 46.6, "with_defects": 20.3}, "with boundaries that limit free paths to 1000 nm, at 300 K": {"pure": 97.0, "with_defects": 27.0}}, "below_which_half_of_the_heat_is_carried_by_relaxation_times_at_300_K": {"frequency_THz": {"pure": 3.0}, "free_path_nm": {"pure": 440}}, "mean_scattering_rates_of_phonons_at_300_K_per_ns": {"1 THz": {"by_the_defects": 4.1, "by_their_mass_alone": 0.033, "by_their_bonds_alone": 3.9, "in_the_pure_crystal": 0.88}, "1.5 THz": {"by_the_defects": 51, "by_their_mass_alone": 0.19, "by_their_bonds_alone": 46, "in_the_pure_crystal": 2.3}, "2 THz": {"by_the_defects": 660, "by_their_mass_alone": 0.76, "by_their_bonds_alone": 590, "in_the_pure_crystal": 5.0}, "3 THz": {"by_the_defects": 170, "by_their_mass_alone": 11, "by_their_bonds_alone": 110, "in_the_pure_crystal": 13}, "4 THz": {"by_the_defects": 160, "by_their_mass_alone": 50, "by_their_bonds_alone": 130, "in_the_pure_crystal": 39}, "6 THz": {"by_the_defects": 130, "by_their_mass_alone": 27, "by_their_bonds_alone": 110, "in_the_pure_crystal": 56}}}, "lowest_resonance": {"frequency_THz": 2.1}, "the_guest's_neighbours": [{"to": "1 Si", "distance_Å": 2.33, "stretching_constant_eV_per_Å2": 7.0}, {"to": "3 Si", "distance_Å": 2.34, "stretching_constant_eV_per_Å2": 5.2}], "Si's_neighbours_in_the_pure_crystal": [{"to": "4 Si", "distance_Å": 2.35, "stretching_constant_eV_per_Å2": 8.1}], "principal_stiffnesses_against_moving_that_atom_alone_eV_per_Å2": {"Co": [9.4, 9.4, 12.5], "Si in the pure crystal": [14.3, 14.3, 14.3]}}, "PBEsol": {"mean_conductivity_at_300_K_W_per_m_K": {"pure": 127, "1e17 per cm³": 125, "1e18 per cm³": 114, "1e19 per cm³": 83.6, "1e20 per cm³": 37.8, "1e21 per cm³": 10.0}, "defects_per_cm3_that_lower_it_by": {"a tenth": 9.3e+17, "half": 2.7e+19}, "with_1e20_defects_per_cm3": {"fall_at_300_K_percent": 70, "added_thermal_resistivity_at_300_K_m_K_per_kW": 19, "conductivity_at_300_K_with_part_of_the_scattering_W_per_m_K": {"the change of mass alone": 95.7, "the change of the bonds alone": 42.1}, "other_conductivities_W_per_m_K": {"at 200 K": {"pure": 231, "with_defects": 48.4}, "at 400 K": {"pure": 87.3, "with_defects": 31.6}, "at 600 K": {"pure": 52.9, "with_defects": 23.9}, "with boundaries that limit free paths to 20 nm, at 300 K": {"pure": 15.3, "with_defects": 10.8}, "with boundaries that limit free paths to 100 nm, at 300 K": {"pure": 36.2, "with_defects": 18.8}, "with boundaries that limit free paths to 1000 nm, at 300 K": {"pure": 73.1, "with_defects": 25.6}}, "below_which_half_of_the_heat_is_carried_by_relaxation_times_at_300_K": {"frequency_THz": {"pure": 2.6}, "free_path_nm": {"pure": 540}}, "mean_scattering_rates_of_phonons_at_300_K_per_ns": {"1 THz": {"by_the_defects": 8.2, "by_their_mass_alone": 0.042, "by_their_bonds_alone": 7.5, "in_the_pure_crystal": 1.1}, "1.5 THz": {"by_the_defects": 300, "by_their_mass_alone": 0.25, "by_their_bonds_alone": 190, "in_the_pure_crystal": 2.8}, "2 THz": {"by_the_defects": 250, "by_their_mass_alone": 1.1, "by_their_bonds_alone": 410, "in_the_pure_crystal": 6.3}, "3 THz": {"by_the_defects": 160, "by_their_mass_alone": 27, "by_their_bonds_alone": 72, "in_the_pure_crystal": 21}, "4 THz": {"by_the_defects": 110, "by_their_mass_alone": 40, "by_their_bonds_alone": 100, "in_the_pure_crystal": 66}, "6 THz": {"by_the_defects": 100, "by_their_mass_alone": 24, "by_their_bonds_alone": 100, "in_the_pure_crystal": 84}}}, "lowest_resonance": {"frequency_THz": 1.7}, "the_guest's_neighbours": [{"to": "1 Si", "distance_Å": 2.22, "stretching_constant_eV_per_Å2": 8.5}, {"to": "3 Si", "distance_Å": 2.23, "stretching_constant_eV_per_Å2": 7.7}], "Si's_neighbours_in_the_pure_crystal": [{"to": "4 Si", "distance_Å": 2.35, "stretching_constant_eV_per_Å2": 7.7}], "principal_stiffnesses_against_moving_that_atom_alone_eV_per_Å2": {"Co": [12.7, 12.7, 15.7], "Si in the pure crystal": [13.1, 13.1, 13.1]}}}, "agreement": "At 300 K, 1e20 of these defects per cm³ lower the mean conductivity by 75% in r²SCAN, 74% in HSE06 and 70% in PBEsol. So the methods agree closely on the added resistivity, whose largest value is 1.07 times the smallest. Beside that of the Si that it replaces, the guest's mean stiffness is 6% lower in r²SCAN, 27% lower in HSE06 and 4% higher in PBEsol, so they disagree on that change's sign. In every method the change of the bonds alone scatters more than that of mass. The lowest resonance is at 1.7 THz in r²SCAN, 2.1 THz in HSE06 and 1.7 THz in PBEsol.", "structure": {"host": {"cell_in_Å": {"r²SCAN": {"a": 5.44}, "HSE06": {"a": 5.432}, "PBEsol": {"a": 5.436}}, "sites_in_r²SCAN": [["Si", "8a", 0.125, 0.125, 0.125]], "origin_choice": 2, "starting_structure": "a measured one from the Crystallography Open Database"}, "the_guest's_place_in_r²SCAN_as_fractions_of_the_cell": [0.118, 0.132, 0.132], "nearby_atoms_in_r²SCAN_in_Å_from_the_guest_with_x_along_a_and_y_in_the_plane_of_a_and_b": [["Co", 0.0, 0.0, 0.0], ["Si", 1.34, -1.34, 1.19], ["Si", 1.34, 1.19, -1.34], ["Si", -1.2, -1.34, -1.34], ["Si", -1.3, 1.3, 1.3], ["Si", -2.64, -2.72, -0.03], ["Si", 2.72, 2.64, -0.03], ["Si", 0.03, 2.64, -2.72], ["Si", -2.64, -0.03, -2.72], ["Si", 0.03, -2.72, 2.64], ["Si", 2.72, -0.03, 2.64], ["Si", 0.01, 2.68, 2.68], ["Si", -2.69, -0.02, 2.68], ["Si", -2.69, 2.68, -0.02], ["Si", 0.05, -2.76, -2.76], ["Si", 2.76, -0.05, -2.76], ["Si", 2.76, -2.76, -0.05]]}, "notes": {"on all the methods": ["These values are for this defect alone, spread at random, with no clusters or precipitates. The higher concentrations may be far more than the crystal can dissolve.", "Scattering by the defect's spin, or by its hopping between equivalent distortions, is left out.", "Spin–orbit coupling is left out.", "In r²SCAN, the added resistivity at 1e20 per cm³ changes by 2.4% without the finest mesh of wavevectors, by relaxation times, and by 7% if the second neighbours' own force constants come from the strain alone.", "The pure crystal's own force constants and scattering rates were calculated once beforehand, in 83 core-hours, which the runs below leave out."]}, "run_times": ["r²SCAN relaxation in VASP, 2 runs (64 to 216 atoms): 558 to 2,246 s each on 32 vCPUs (AMD EPYC).", "r²SCAN relaxation in VASP (64 atoms): 170 s on 16 vCPUs (AMD EPYC).", "r²SCAN force constants in VASP (64 atoms): 2,209 s on 16 vCPUs (AMD EPYC).", "the change in the force constants, and the supercell's stability, 4 runs: 1 to 2 s each on 4 vCPUs (AMD EPYC, Intel Xeon).", "r²SCAN force constants in VASP, 3 runs (216 atoms): 2,690 to 4,155 s each on 32 vCPUs (AMD EPYC, Intel Xeon).", "the T-matrix, and the Boltzmann equation in phono3py, 3 runs: 284 to 371 s each on 16 vCPUs (Intel Xeon).", "the scattering's phase shifts, for any resonances, 3 runs: 71 to 87 s each on 16 vCPUs (AMD EPYC, Intel Xeon).", "HSE06 relaxation in VASP, 2 runs (64 atoms): 1,300 to 2,546 s each on 16 vCPUs (AMD EPYC).", "HSE06 single point, with the orbitals' phases, in VASP (64 atoms): 1,456 s on 16 vCPUs (Intel Xeon).", "HSE06 force constants in VASP, 3 runs (64 atoms): 3,975 to 5,504 s each on 16 vCPUs (AMD EPYC, Intel Xeon).", "PBEsol relaxation in VASP (64 atoms): 156 s on 16 vCPUs (AMD EPYC).", "PBEsol force constants in VASP (64 atoms): 395 s on 16 vCPUs (AMD EPYC)."]}